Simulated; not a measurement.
{"subject": "Segregation of W to the coincidence interface of Cu(111) with Ti(0001)", "series": ["Guests at the coincidence interface of Cu(111) with Ti(0001), in which the guest changes", "W at the interfaces of Cu (fcc), in which the other material or the faces that meet changes"], "method": "Plane-wave PAW r²SCAN, at a cutoff of 450 eV, with no spin–orbit coupling, zero-point energy or entropy. The periodic cell has 120 sites and one guest for every 0.66 nm² of the interface, 8.8 Å from its images. Its size is fixed, and its second interface, whose atoms are held, is 14.7 Å away across the Cu. The learned potential PET-MAD proposed forms at the interface from 19 starts. r²SCAN relaxed 5 of those forms, mostly the likeliest to be lowest. The perfect crystal, in a cell of 108 sites, was searched likewise. The starts had the guest both on sites and in holes, and an atom that it replaces goes to the perfect crystal. A guest beside a vacancy wasn't tried, and a large one may lie lower there. Nor was it tried on the sites of the Ti or inside that, where it may lie lower. Relaxations ran to 0.015 eV/Å, looser than the program's default, on 6 k-points with a Gaussian smearing of 0.25 eV. Each energy is a single point on 35 k-points, at a smearing of 0.15 eV, with a search for lower electronic states, extrapolated to no smearing. In those the program solves a few k-points and interpolates to the rest, which isn't its default, and the search's trials take a coarser mesh. The other cells' meshes are about as dense. The other methods are such single points on r²SCAN's lowest structures, scaled to their own volume of Cu: PBEsol (360 eV, lengths × 0.9964) and RPBE (360 eV, lengths × 1.0269). Neighbours are an element's atoms up to 1.25 times as far as its nearest. A Bader charge is left out where the program warned that the basins are ill-defined. A segregation energy is a form's energy less that of the guest's lowest form in the perfect crystal, so a negative one means that the interface binds it. Whether the guest would dissolve or precipitate isn't tested.", "known_errors": "In our tests on 6 cases at interfaces, twice the area moved the lowest segregation energy by 0.04 eV on average (8% of the mean size, and at most 0.11 eV), and the change in the work of separation by 0.07 eV on average (8% of the mean size, and at most 0.18 eV). Harder searches on other potentials found a form over 0.05 eV lower, in the bulk or at the interface, in none of 20 random cases, and on the faces in 4 of 20. None of those tests had a compound wire or SiO2. ", "lab_check": "Too few measurements could be compared to pass or fail our segregation energies at interfaces. Against the only one, a loosely measured enthalpy at Al's interface with Al₂O₃, r²SCAN bound the guest too weakly, by 57% of the measured size.", "clean_interface": {"method": "r²SCAN", "surface_cells_of_wire_and_partner": [4, 3], "angle_between_their_shortest_lattice_vectors_deg": 30.0, "wire_strain_percent": 0, "partner_principal_strains_percent": [-0.6, -0.6], "wire_thickness_A": 14.7, "partner_thickness_A": 9.2, "wire_atoms_in_a_full_layer": 12, "wire_atoms_added_at_the_interface": 0, "wires_outer_layers": [{"atoms": 12, "spacing_from_the_partners_first_layer_A": 2.27}], "pairs_across_the_interface": {"Cu-Ti": {"shortest_A": 2.49, "within_3.5_A": {"pairs_per_nm2": 54.2, "mean_A": 2.88}}}, "work_of_separation_J_m2": 3.37, "work_of_parting_one_layer_within_the_wire_J_m2": 2.93, "found_by": "learned potentials' searches over translations and the number of the wire's atoms, with the lowest forms relaxed in r²SCAN. The orientation and termination were chosen, and the interface was kept sharp."}, "in_the_perfect_crystal": [{"form": "in place of Cu", "r²SCAN": {"site_without_the_guest": {"neighbours": "12 Cu at a mean 2.53 Å", "Voronoi_volume_A3": 11.4}, "guest_to_neighbours_A": {"Cu": [2.57, 2.57, 2.57, 2.57, 2.57, 2.57, 2.57, 2.57, 2.57, 2.57, 2.57, 2.57]}, "guest_Voronoi_volume_A3": 12.0, "largest_move_of_the_host_A": 0.04, "guest_Bader_charge_e": 0.57, "guest_Hirshfeld_moment_muB": 0.0}, "PBEsol": {"guest_Hirshfeld_moment_muB": 0.0}, "RPBE": {"guest_Hirshfeld_moment_muB": 0.0}}], "at_the_interface": [{"form": "in place of Cu, 1.1 Å from the plane (the roomiest site)", "such_places_per_nm2": 13.55, "r²SCAN": {"site_without_the_guest": {"neighbours": "9 Cu at a mean 2.54 Å and 1 Ti at a mean 2.49 Å", "Voronoi_volume_A3": 12.5}, "guest_to_neighbours_A": {"Ti": [2.48, 2.99, 3.0], "Cu": [2.53, 2.59, 2.59, 2.61, 2.61, 2.61, 2.63, 2.69, 2.71]}, "guest_Voronoi_volume_A3": 13.3, "largest_move_of_the_host_A": 0.2, "guest_Hirshfeld_moment_muB": 0.0, "segregation_energy_eV": -0.85}, "PBEsol": {"guest_Hirshfeld_moment_muB": 0.0}, "RPBE": {"guest_Hirshfeld_moment_muB": 0.0}}, {"form": "in place of Cu, 1.1 Å from the plane", "such_places_per_nm2": 4.52, "r²SCAN": {"site_without_the_guest": {"neighbours": "9 Cu at a mean 2.55 Å and 3 Ti at a mean 2.75 Å", "Voronoi_volume_A3": 12.3}, "guest_to_neighbours_A": {"Cu": [2.49, 2.49, 2.49, 2.66, 2.66, 2.66, 2.66, 2.66, 2.66], "Ti": [2.72, 2.73, 2.73]}, "guest_Voronoi_volume_A3": 12.8, "largest_move_of_the_host_A": 0.1, "guest_Hirshfeld_moment_muB": 0.0, "segregation_energy_eV": -0.79}}, {"form": "in place of Cu, 3.2 Å from the plane", "such_places_per_nm2": 4.52, "r²SCAN": {"site_without_the_guest": {"neighbours": "12 Cu at a mean 2.53 Å", "Voronoi_volume_A3": 11.5}, "guest_to_neighbours_A": {"Cu": [2.55, 2.55, 2.55, 2.57, 2.57, 2.57, 2.58, 2.58, 2.58, 2.58, 2.58, 2.58]}, "guest_Voronoi_volume_A3": 12.0, "largest_move_of_the_host_A": 0.06, "guest_Bader_charge_e": 0.56, "guest_Hirshfeld_moment_muB": 0.0, "segregation_energy_eV": -0.19}}, {"form": "in place of Cu, 3.2 Å from the plane (the tightest site)", "such_places_per_nm2": 13.55, "r²SCAN": {"site_without_the_guest": {"neighbours": "12 Cu at a mean 2.54 Å", "Voronoi_volume_A3": 11.5}, "guest_to_neighbours_A": {"Cu": [2.55, 2.56, 2.56, 2.56, 2.57, 2.57, 2.57, 2.57, 2.58, 2.58, 2.6, 2.62]}, "guest_Voronoi_volume_A3": 12.1, "largest_move_of_the_host_A": 0.12, "guest_Bader_charge_e": 0.56, "guest_Hirshfeld_moment_muB": 0.0, "segregation_energy_eV": -0.12}}, {"form": "near a site of Cu, whose atom it has pushed into a hole, 1.0 Å from the plane", "such_places_per_nm2": 13.55, "r²SCAN": {"site_without_the_guest": {"neighbours": "9 Cu at a mean 2.54 Å and 1 Ti at a mean 2.49 Å", "Voronoi_volume_A3": 12.5}, "guest_off_that_site_A": 0.87, "guest_to_neighbours_A": {"Cu": [2.4, 2.45, 2.46, 2.49, 2.55, 2.63, 2.64, 2.65, 2.93], "Ti": [2.61, 2.84, 2.95]}, "guest_Voronoi_volume_A3": 12.6, "largest_move_of_the_host_but_for_the_pushed_atom_A": 1.03, "guest_Hirshfeld_moment_muB": 0.0, "segregation_energy_eV": 0.88}}], "lowest_form": {"segregation_energy_eV": {"r²SCAN": -0.85, "PBEsol": -0.79, "RPBE": -0.76}, "agreement": "The methods agree on the sign. In r²SCAN, PBEsol and RPBE the interface binds the guest. They span 0.09 eV, or 11% of the largest."}, "cohesion": {"method": "The cell is parted between its two materials by 13 Å of vacuum, with a dipole correction, and relaxed. The change in the work of separation is the guest's energy on the faces less that in its lowest form at the interface (Rice and Wang's measure), so a positive one strengthens it and a negative one embrittles it. This is ideal brittle parting, with no plasticity, and it matters only as far as the guest gathers there. r²SCAN relaxed 4 of the potential's forms on the faces. The two materials stay joined at the cell's second interface.", "lab_check": "This sort missed its lab check, of the sign of a guest's effect on adhesion. With the guest in the lowest form that counted on either face, r²SCAN (in some cases r²SCAN+rVV10) had the right sign in 12 of 13 cases where it lowers a measured adhesion, and in 6 of 11 where it raises one (3 of 11 before we found values on oxides' faces unsound, and stopped counting them). With the guest kept on the wire's face those were 9 of 13 and 9 of 11. Most of the measurements are loose, and a bare face can be far more reactive than a real one.", "doubts": ["Some of these results are doubtful; see the notes after them."], "with_the_guest_on_the_face_of_the_wire": {"form": "in place of Cu, 1.9 Å beneath the outermost plane of the face of Cu", "r²SCAN": {"site_without_the_guest": {"neighbours": "12 Cu at a mean 2.52 Å", "Voronoi_volume_A3": 11.3}, "guest_to_neighbours_A": {"Cu": [2.53, 2.53, 2.53, 2.57, 2.57, 2.57, 2.57, 2.57, 2.57, 2.62, 2.62, 2.62]}, "guest_Voronoi_volume_A3": 12.0, "largest_move_of_the_host_A": 0.13, "guest_Bader_charge_e": 0.61, "guest_Hirshfeld_moment_muB": 0.01, "change_in_work_function_eV": -0.01, "segregation_energy_eV": 0.04}, "PBEsol": {"guest_Hirshfeld_moment_muB": 0.0}, "RPBE": {"guest_Hirshfeld_moment_muB": 0.0}, "change_in_work_of_separation_eV_per_guest": {"r²SCAN": 0.89, "PBEsol": 0.84, "RPBE": 0.8}, "at_this_coverage": {"r²SCAN": {"J_m2": 0.21, "percent_of_the_clean_work": 6.4}}, "agreement": "The methods agree on the sign. In r²SCAN, PBEsol and RPBE it raises the work of separation of the interface. They span 0.09 eV, or 10% of the largest."}, "with_the_guest_on_the_face_of_the_other_material": {"form": "added, 1.6 Å beyond the outermost plane of the face of Ti", "r²SCAN": {"guest_to_neighbours_A": {"Ti": [2.39, 2.4, 2.74, 2.87]}, "largest_move_of_the_host_A": 0.24, "guest_Hirshfeld_moment_muB": 1.15, "change_in_work_function_eV": -0.04, "segregation_energy_eV": 0.53}, "PBEsol": {"guest_Hirshfeld_moment_muB": 0.14}, "RPBE": {"guest_Hirshfeld_moment_muB": 0.77}, "change_in_work_of_separation_eV_per_guest": {"r²SCAN": 1.38, "PBEsol": 1.27, "RPBE": 1.09}, "at_this_coverage": {"r²SCAN": {"J_m2": 0.33, "percent_of_the_clean_work": 9.9}}, "agreement": "The methods agree on the sign. In r²SCAN, PBEsol and RPBE it raises the work of this parting, which isn't the easiest. They span 0.29 eV, or 21% of the largest."}, "notes_on_the_results": {"doubts": ["In r²SCAN, PBEsol and RPBE, on the faces, the cell without the guest is magnetic, and the guest can change its moments.", "The clean Cu parts more easily within itself, so this isn't where the joint would break, and its own atoms may also gain by staying on the other face."]}}, "structure": {"about": "The lowest form at the interface, relaxed in r²SCAN, in Å, from the guest outwards. The interface is normal to z.", "cell": [[7.585, 4.379, 0.0], [-7.585, 4.379, 0.0], [0.0, 0.0, 23.902]], "atoms": "W 0.00 0.00 0.00; Ti -0.42 0.80 2.31; Cu 1.26 -2.19 -0.13; Cu 1.15 2.32 -0.19; Cu -2.58 0.19 -0.18; Cu -1.30 2.26 -0.07; Cu -1.43 -2.18 -0.19; Cu 2.60 0.18 -0.19; Cu -0.03 -1.41 -2.22; Cu 1.24 0.80 -2.25; Cu -1.29 0.81 -2.24; Ti -0.35 -2.12 2.08; Ti 2.04 -0.74 2.07; Cu 2.49 -1.37 -2.25; Ti -2.88 -0.79 2.10; Cu -2.57 -1.37 -2.25; Ti 2.17 2.12 2.09; Cu -0.05 3.00 -2.26; Ti -2.92 2.19 2.10; Cu 3.65 -2.10 -0.18; Cu 0.00 -4.23 -0.20; Ti -0.41 3.66 2.09; Cu -3.82 -2.10 -0.11; Cu 1.26 -3.58 -2.27; Cu -1.29 -3.58 -2.28; Cu 3.80 0.81 -2.26; Cu -3.83 0.81 -2.27; Cu 1.24 -0.67 -4.31; Cu -1.28 -0.67 -4.30; Cu -0.02 1.52 -4.31; Ti -1.27 -0.78 4.42; Ti 1.35 0.73 4.42; Ti 1.27 -2.16 4.37; Cu -5.05 -0.01 -0.20; Cu 5.08 -0.03 -0.19; Ti -1.28 2.27 4.41; Ti 4.65 0.75 2.13; Cu -0.02 -2.86 -4.32; Cu 2.51 1.52 -4.33; Cu -2.55 1.52 -4.33; Cu 5.02 -1.42 -2.25; Cu -5.08 -1.42 -2.27; Cu 2.51 -2.85 -4.32; Ti -3.72 0.73 4.33; Cu 3.77 -0.67 -4.31; Ti 1.27 3.61 4.32; Cu -2.55 -2.85 -4.33; Ti -1.22 -3.63 4.34; Ti 3.78 -0.75 4.33; Cu -3.82 -0.67 -4.32; Ti -5.45 0.74 2.12; Ti -3.78 -2.15 4.37; Cu -0.02 0.05 -6.38; Ti -0.42 0.77 6.76; Cu 1.25 -2.14 -6.38; Cu -1.28 -2.13 -6.38; Cu 2.51 0.05 -6.38; Cu -2.54 0.05 -6.37; Cu 1.25 2.24 -6.38; Cu -1.28 2.24 -6.38; Ti -0.39 -2.18 6.78; Ti 2.11 -0.73 6.78; Ti -2.95 -0.72 6.78; Ti 2.13 2.21 6.78; Cu 6.30 -0.67 -4.32; Cu -6.34 -0.67 -4.32; Ti -2.93 2.21 6.78; Cu -0.02 -4.33 -6.38; Ti -0.41 3.66 6.78; Cu 3.78 -2.13 -6.39; Cu -3.81 -2.13 -6.39; Cu 5.04 0.05 -6.38; Cu -5.08 0.05 -6.38; Ti 4.64 0.76 6.75; Cu 1.25 0.77 -8.43; Cu -0.01 -1.42 -8.45; Cu -1.27 0.77 -8.45; Ti -5.47 0.75 6.76; Cu 2.52 -1.41 -8.45; Cu -2.54 -1.41 -8.45; Cu -0.01 2.96 -8.45; Ti -1.26 -0.70 9.00; Ti 1.27 0.75 9.00; Cu -1.28 -3.60 -8.43; Cu 1.25 -3.61 -8.45; Cu -3.80 0.77 -8.43; Cu 3.78 0.77 -8.45; Ti 1.27 -2.16 9.01; Ti -1.26 2.21 9.01; Ti -1.26 -3.62 9.00; Ti 3.79 -0.70 9.00; Ti -3.79 0.75 9.00; Cu 5.05 -1.41 -8.45; Cu -5.07 -1.41 -8.45; Ti -3.79 -2.16 9.01; Cu 1.26 -0.68 -10.50; Cu 0.01 1.48 -10.49; Cu -1.27 -0.69 -10.53; Cu -0.02 -2.89 -10.49; Cu 2.51 1.49 -10.49; Cu -2.55 1.49 -10.49; Ti -6.32 -0.70 9.00; Cu -2.52 -2.89 -10.49; Cu 2.54 -2.89 -10.49; Cu -3.80 -0.68 -10.49; Cu 3.79 -0.70 -10.53; Cu 0.01 0.02 11.25; Cu -1.27 -2.17 11.25; Cu -2.53 0.03 11.25; Cu 2.53 0.03 11.25; Cu 1.26 2.21 11.25; Cu 1.27 -2.16 11.45; Cu -1.26 2.21 11.45; Cu 0.00 -4.35 11.25; Cu 3.79 -2.17 11.25; Cu -3.79 -2.16 11.45; Cu 6.32 -0.67 -10.49; Cu -6.33 -0.69 -10.54; Cu -5.05 0.02 11.25; Cu 5.06 0.02 11.25"}, "run_times": ["relaxations with the learned potential PET-MAD, which propose the guest's sites, 3 runs (108 to 120 atoms): 102 to 195 s each on 16 vCPUs (AMD EPYC, Intel Xeon).", "r²SCAN relaxation, 7 runs (108 to 120 atoms): 95 to 883 s each on 8 vCPUs (AMD EPYC, AMD EPYC 9755).", "r²SCAN single point, with a search for lower electronic states, in the DFT code, 7 runs (108 to 121 atoms): 354 to 1,115 s each on 16 vCPUs (AMD EPYC, Intel Xeon).", "r²SCAN single point, with a search for lower electronic states, in the DFT code, 2 runs (108 to 120 atoms): 29 to 118 s each on one H200.", "PBEsol stresses of the perfect crystal, for its lattice, in the DFT code (1 atoms): 4 s on 16 vCPUs (AMD EPYC).", "PBEsol single point, with a search for lower electronic states, in the DFT code, 2 runs (108 atoms): 319 to 546 s each on 8 vCPUs (AMD EPYC, Intel Xeon).", "RPBE stresses of the perfect crystal, for its lattice, in the DFT code (1 atoms): 5 s on 16 vCPUs (AMD EPYC).", "RPBE single point, with a search for lower electronic states, in the DFT code, 2 runs (108 atoms): 466 to 915 s each on 8 vCPUs (AMD EPYC).", "r²SCAN relaxation, 5 runs (120 to 121 atoms): 350 to 618 s each on 16 vCPUs (AMD EPYC, AMD EPYC 9755).", "PBEsol single point, with a search for lower electronic states, in the DFT code, 4 runs (120 to 121 atoms): 25 to 62 s each on one H100.", "PBEsol single point, with a search for lower electronic states, in the DFT code, 2 runs (120 atoms): 21 to 31 s each on one H200.", "RPBE single point, with a search for lower electronic states, in the DFT code, 4 runs (120 to 121 atoms): 25 to 69 s each on one H100.", "RPBE single point, with a search for lower electronic states, in the DFT code, 2 runs (120 atoms): 23 to 26 s each on one H200.", "r²SCAN relaxation (120 atoms): 27 s on one H200.", "r²SCAN relaxation, 6 runs (120 to 121 atoms): 24 to 71 s each on one H100.", "r²SCAN single point, with a search for lower electronic states, in the DFT code, 4 runs (120 to 121 atoms): 58 to 148 s each on one H100."]}